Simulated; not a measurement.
{"formula": "Rb3FeS3", "space_group": "P2_1/c", "property": "band gap and magnetic moments under pressure", "method": {"name": "r²SCAN+rVV10, from cells of slightly less and more volume with the shape and atoms relaxed, at 0 K", "program": "dft", "known_error": "In our tests of r²SCAN on nine mostly stiff crystals without moments, the gap's dE/d ln V was on average 1.0 eV from the measured one and its dE/dP 7 meV per GPa, though a soft crystal's error per GPa can be many times that, and those tests say nothing of a magnet's slopes."}, "notes": ["The remaining notes are on the crystal's structure and ground state.", "Without a U, the gap in r²SCAN+rVV10 of a compound with moments on an open d shell can be several times too narrow.", "r²SCAN+rVV10 can choose the wrong magnetic order, or give one to a crystal that really has none."], "caution": "Some of these results are doubtful; see the notes after them.", "values": {"gap_slope_with_pressure_meV_per_GPa": -3.9, "gap_slope_with_log_volume_eV": 0.08, "least_direct_gap_slope_with_log_volume_eV": 0.09, "log_moment_slope_with_log_volume": 0.09, "hydrostatic_bulk_modulus_GPa": 20.4}, "structure": {"cell": {"a": 7.924, "b": 12.754, "c": 10.262, "beta": 127.07}, "sites": [["Rb", "4e", 0.1121, 0.1349, 0.4853], ["Rb", "4e", 0.1441, 0.0758, 0.8886], ["Rb", "4e", 0.3725, 0.6874, 0.578], ["Fe", "4e", 0.4379, 0.0557, 0.3491], ["S", "4e", 0.1509, 0.1602, 0.196], ["S", "4e", 0.3603, 0.6096, 0.883], ["S", "4e", 0.3815, 0.5531, 0.2553]], "relaxed_in": "r²SCAN+rVV10", "starting_structure": "a calculated one from the Materials Project"}, "ground_state": {"method": "r²SCAN+rVV10", "program": "dft", "energy_above_hull_meV_per_atom": 0, "band_gap_eV": 1.65, "magnetic_order": "antiferromagnetic"}, "notes_on_the_results": {"notes": ["With 2% less and more volume (steps of 0.02 in ln V), and the shape and atoms relaxed, in the same magnetic order, the pressure changes by +0.44 and −0.38 GPa, which is a bulk modulus of 20.4 GPa. Each 1% of volume changes a by 0.32%, b by 0.44% and c by 0.39%, and the angles too.", "The r²SCAN+rVV10 gap changes by −2 meV when squeezed and by +1 meV when stretched, so dE/d ln V is 0.08 eV and dE/dP is −3.9 meV per GPa.", "The least direct gap changes by −2 meV when squeezed and by +2 meV when stretched, so its dE/d ln V is 0.09 eV and its dE/dP is −4.4 meV per GPa.", "The integral of the spin density's size, which is 0.65 μB per atom, changes by −0.18% when squeezed and by +0.16% when stretched, so d ln m/d ln V is 0.09.", "A slope of under 1 eV in the volume is within the method's error, so even its sign is unsure."]}, "run_times": {"this_property": ["r²SCAN+rVV10 relaxation in a fixed cell, 9 runs (56 atoms, 36 k-points, spin-polarised): from 53 s (3 steps) to 3.0 min (4 steps) on 16 vCPUs, summing to 18 min.", "r²SCAN+rVV10 single point with band energies, 3 runs (56 atoms, 36 k-points, bands at 20 k-points, spin-polarised): 56 s to 1.9 min each on 16 vCPUs, summing to 4.1 min.", "Together these used 6.0 vCPU-hours."]}}